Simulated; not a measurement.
{"formula": "MnZr5N6", "space_group": "C2/m", "property": "magnetic ground state among collinear orders", "method": {"name": "r²SCAN", "program": "dft", "known_error": "On metals of V to Ni other than oxides and halides in our tests, it told rightly whether a magnet has a net moment or is an antiferromagnet in 82 of 96, made strong magnets' net moments 14% too large on average, and gave moments to 13 of 22 that have no magnetic order. Its competing phases and elements may have used any of our builds. Put on one zero, their energies agreed within 0.13 meV per atom in nine of ten, but about one magnetic run in fifty ended in another state."}, "notes": ["The moments are spins alone, and a site's is that within a sphere whose radius is about 0.4 of its atom's shortest bond.", "A label such as N1 counts that element's sites, in the structure's order.", "Plain r²SCAN's moments in the antiferromagnetic metals that we tested were about right where the measured ones are large, but 1 to 2 μB too high where those are about 2 μB or less. Plain r²SCAN also gives moments, small or large, to many metals that have no magnetic order."], "caution": "Some of these results are doubtful; see the notes after them.", "values": {"magnetic_order": "antiferromagnetic", "kind_of_order_is_decided_in_this_method": true, "net_moment_μB_per_formula_unit": 0.0, "site_moments_μB": {"Mn": [4.03, -4.03], "N1": [0.04, -0.04], "N2": [0.04, -0.04]}, "list_of_orders": [{"order": "the ground state's order (spins opposed in 5/8 of the Mn–Mn pairs at 5.59 Å and half at 6.45 Å)", "energy_meV_per_magnetic_atom": -42}, {"order": "spins opposed in half of the Mn–Mn pairs at 5.59 Å and all at 6.45 Å", "energy_meV_per_magnetic_atom": -37}, {"order": "spins opposed in 3/4 of the Mn–Mn pairs at 5.59 Å and none at 6.45 Å", "energy_meV_per_magnetic_atom": -33}, {"order": "spins opposed in 3/4 of the Mn–Mn pairs at 5.59 Å and all at 6.45 Å", "energy_meV_per_magnetic_atom": -32}, {"order": "parallel spins", "energy_meV_per_magnetic_atom": 0}]}, "structure": {"cell": {"a": 5.591, "b": 9.693, "c": 5.587, "beta": 109.53}, "sites": [["Mn", "2a", 0, 0, 0], ["Zr", "2d", 0, 0.5, 0.5], ["Zr", "4g", 0, 0.3342, 0], ["Zr", "4h", 0, 0.1617, 0.5], ["N", "4i", 0.2513, 0, 0.7523], ["N", "8j", 0.2477, 0.332, 0.746]], "relaxed_in": "r²SCAN", "starting_structure": "a calculated one from the Alexandria database"}, "ground_state": {"method": "r²SCAN", "program": "dft", "energy_above_hull_meV_per_atom": 18}, "notes_on_the_results": {"notes": ["By their coarse meshes of k-points, the list's energies can be several meV off.", "Spins are opposed in 5/8 of the Mn–Mn pairs at 5.59 Å and in half at 6.45 Å.", "This is the lowest state found from seven collinear starts. The list's distances and energies, per Mn, are from rougher runs with fewer k-points, on the structure relaxed from parallel spins. With the two compared states relaxed and with the full k-points, this state lies 44 meV per Mn below parallel spins. The list leaves out further states, from −28 up."]}}